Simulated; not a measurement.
{"formula": "VMn3Co4", "space_group": "I4/mmm", "property": "relaxed structure and formation energy", "method": {"name": "r²SCAN", "program": "dft", "known_error": "On magnetic metals in our tests, it missed measured formation enthalpies by 0.08 eV per atom and volumes by 2% on average. Its competing phases and elements may have used any of our builds. Put on one zero, their energies agreed within 0.13 meV per atom in nine of ten, but about one magnetic run in fifty ended in another state."}, "notes": ["A learned potential took the relaxation's first steps, and DFT finished it. No distortion of lower symmetry was looked for, except any that an order of spins or orbitals brings, so the crystal may be unstable against one.", "The hull is built from a list of measured and predicted phases of these elements, in the same method. Most of those were relaxed by a learned potential and then loosely by DFT, which in a few left the potential's cell as it was.", "In our tests the cohesive energies of 22 transition metals missed by 0.4 eV per atom on average, and a compound carries its elements' errors in proportion.", "The states at the Fermi level are averaged over about 0.1 eV.", "A label such as Mn1 counts that element's sites, in the structure's order.", "The formation energy is relative to bcc V, antiferromagnetic δ-Mn (lower in r²SCAN than its usual form) and ferromagnetic fcc Co (lower in r²SCAN than its usual form).", "Our list of phases has no other structure of this formula, so none was compared.", "r²SCAN puts the magnetic metals Cr, Fe and Co too low in energy beside many of their compounds, so one that has been made can seem unstable, most of all where that element is among its competing phases. In our tests, the formation energies of CoSb, Co₂P, Zr₂Co, HfCo₂, FeGe, FeSi and Cr₃Si lay about 0.1 to 0.2 eV per atom above measured ones, but those of Pt's alloys with Cr or Fe (CrPt₃, FePt, FePt₃ and Fe₃Pt) lay about as far below.", "r²SCAN can give a metal moments that are too large, or that the real one lacks, and can choose the wrong order.", "r²SCAN's large moments on Mn made several metals' volumes over 5% too large in our tests."], "caution": "Some of these results are doubtful; see the notes after them.", "values": {"formation_energy_eV_per_atom": -0.223, "energy_above_hull_meV_per_atom": 0, "cohesive_energy_eV_per_atom": 4.38, "band_gap_eV": 0.0, "states_at_fermi_level_per_eV_per_atom": 0.2, "unenhanced_sommerfeld_coefficient_mJ_per_K2_per_mol_of_atoms": 0.46, "density_g_per_cm3": 7.92, "volume_Å3_per_atom": 11.83, "magnetic_order": "ferrimagnetic", "kind_of_order_is_decided_in_this_method": true, "net_moment_μB_per_formula_unit": 13.95, "dimensions_of_bonding": 3, "is_polar": false, "nearest_neighbours_Å": {"Mn–Co": 2.47, "V–Co": 2.47}, "neighbours": {"V": "8 Co at 2.47 Å and 6 Mn (4 at 2.87 and 2 at 2.89 Å)", "Mn1": "8 Co at 2.47 Å, 2 Mn at 2.86 Å and 4 V at 2.87 Å", "Mn2": "8 Co (4 at 2.50 and 4 at 2.51 Å), 5 Mn (1 at 2.86 and 4 at 2.87 Å) and 1 V at 2.89 Å", "Co": "2 V at 2.47 Å, 6 Mn (2 at 2.47, 2 at 2.50 and 2 at 2.51 Å) and 6 Co (1 at 2.81, 4 at 2.87 and 1 at 2.94 Å)"}, "lowest_mixture_of_other_formulas": [{"formula": "VMnCo2", "space_group": "Fm-3m", "share_of_atoms": 0.5, "formation_energy_eV_per_atom": -0.212, "structure_is_from": "our own calculations"}, {"formula": "MnCo2", "space_group": "Cmmm", "share_of_atoms": 0.25, "formation_energy_eV_per_atom": -0.151, "structure_is_from": "our own calculations"}, {"formula": "Mn2Co", "space_group": "I4/mmm", "share_of_atoms": 0.25, "formation_energy_eV_per_atom": -0.227, "structure_is_from": "our own calculations"}], "energy_above_that_mixture_meV_per_atom": -23}, "structure": {"cell": {"a": 4.054, "c": 11.516}, "sites": [["V", "2a", 0, 0, 0], ["Mn", "2b", 0, 0, 0.5], ["Mn", "4e", 0, 0, 0.2514], ["Co", "8g", 0, 0.5, 0.1221]], "relaxed_in": "r²SCAN", "before_relaxation": {"source": "a calculated one from the Alexandria database", "space_group": "I4/mmm", "cell": {"a": 3.503, "c": 14.142}, "sites": [["V", "2a", 0, 0, 0], ["Mn", "2b", 0, 0, 0.5], ["Mn", "4e", 0, 0, 0.2504], ["Co", "8g", 0, 0.5, 0.1292]]}}, "notes_on_the_results": {"notes": ["The crystal's relaxation moved far from the starting structure.", "Its electrons could fill whole bands, but these overlap the next by at least 0.78 eV."]}, "run_times": {"relaxation_and_ground_state": ["The learned potential PET-OMat, first guess at the structure, which DFT may not use (8 atoms): 7 s on 4 vCPUs (Intel Xeon).", "r²SCAN single point, 3 runs (8 atoms, spin-polarised): from 21 s (100 k-points) to 42 s (512 k-points, light settings) on 4 vCPUs (AMD EPYC), summing to 1.7 min.", "r²SCAN relaxation, 5 runs (spin-polarised): from 5 s (8 atoms, 400 k-points, 3 steps) to 31 s (16 atoms, 200 k-points, 10 steps) on 16 vCPUs (AMD EPYC), summing to 1.9 min.", "r²SCAN single point, 17 runs (spin-polarised): from 11 s to 87 s (both of those: 8 atoms, 512 k-points, light settings) on 4 vCPUs, summing to 7.3 min.", "r²SCAN single point, 9 runs (16 atoms, spin-polarised): from 13 s (256 k-points, light settings) to 19 s (432 k-points) on 16 vCPUs, summing to 2.3 min.", "r²SCAN single point with band energies (8 atoms, 864 k-points, bands at 187 k-points, spin-polarised): 13 s on 16 vCPUs (AMD EPYC).", "Together these used 1.8 vCPU-hours."]}}